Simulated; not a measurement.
{"formula": "Sc2Mn2Ga2C", "space_group": "C2/m", "property": "magnetic ground state among collinear orders", "method": {"name": "r²SCAN", "program": "dft", "known_error": "On metals of V to Ni other than oxides and halides in our tests, it told rightly whether a magnet has a net moment or is an antiferromagnet in 82 of 96, made strong magnets' net moments 14% too large on average, and gave moments to 13 of 22 that have no magnetic order. Its competing phases and elements may have used any of our builds. Put on one zero, their energies agreed within 0.13 meV per atom in nine of ten, but about one magnetic run in fifty ended in another state."}, "notes": ["The moments are spins alone, and a site's is that within a sphere whose radius is about 0.4 of its atom's shortest bond.", "Plain r²SCAN's moments in the antiferromagnetic metals that we tested were about right where the measured ones are large, but 1 to 2 μB too high where those are about 2 μB or less. Plain r²SCAN also gives moments, small or large, to many metals that have no magnetic order."], "caution": "Some of these results are doubtful; see the notes after them.", "values": {"magnetic_order": "antiferromagnetic", "kind_of_order_is_decided_in_this_method": true, "net_moment_μB_per_formula_unit": 0.0, "site_moments_μB": {"Mn": [2.73, -2.73]}, "list_of_orders": [{"order": "the ground state's order (spins opposed in all of the Mn–Mn pairs at 2.52 Å, all at 3.82 Å and all at 5.95 Å)", "energy_meV_per_magnetic_atom": -415}, {"order": "spins opposed in all of the Mn–Mn pairs at 2.52 Å, all at 3.82 Å and none at 5.95 Å", "energy_meV_per_magnetic_atom": -351}, {"order": "spins opposed in all of the Mn–Mn pairs at 2.52 Å, none at 3.82 Å and all at 5.95 Å", "energy_meV_per_magnetic_atom": -216}, {"order": "spins opposed in half of the Mn–Mn pairs at 2.52 Å, all at 3.82 Å and half at 5.95 Å", "energy_meV_per_magnetic_atom": -215}, {"order": "parallel spins", "energy_meV_per_magnetic_atom": 0}]}, "structure": {"cell": {"a": 10.964, "b": 3.338, "c": 7.214, "beta": 124.35}, "sites": [["Sc", "4i", 0.4347, 0, 0.7369], ["Mn", "4i", 0.1941, 0, 0.0628], ["Ga", "4i", 0.1337, 0, 0.6452], ["C", "2a", 0, 0, 0]], "relaxed_in": "r²SCAN", "starting_structure": "a calculated one from the Alexandria database"}, "ground_state": {"method": "r²SCAN", "program": "dft", "energy_above_hull_meV_per_atom": 0}, "notes_on_the_results": {"notes": ["By their coarse meshes of k-points, the list's energies can be several meV off.", "Spins are opposed in all of the Mn–Mn pairs at 2.52 Å and in none at 3.34 Å. The spins form alternating (1 0 −1) layers, 1.7 to 1.9 Å apart.", "This is the lowest state found from 25 collinear starts. The list's distances and energies, per Mn, are from rougher runs with fewer k-points, on one structure close to the final one. With the two compared states relaxed and with the full k-points, this state lies 328 meV per Mn below parallel spins. The list leaves out further states, from −145 up."]}}